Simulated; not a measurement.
{"formula": "Cu2(SO4)3", "space_group": "R-3", "property": "effective masses", "method": {"name": "r²SCAN without spin–orbit coupling or phonons, as the bare bands' conductivity masses, averaged over each edge's carriers at 300 K", "program": "The DFT code and BoltzTraP2 26.3.1", "known_error": "We have no test on magnets or on bands as narrow as its electrons' and holes', whose masses depend strongly on the functional, and whose real carriers often hop as small polarons."}, "notes": ["A carrier's mass is the harmonic mean over directions.", "The distance to the next band is the least at one k-point, among the states within 0.1 eV of the edge.", "A density-of-states mass is that of one band with both spins which would hold as many carriers.", "The moments are held in their order, which a real crystal may have lost at 300 K. Another order, even of nearly the same energy, can halve or double a heavy mass.", "Coordinates of k are in the reciprocal axes of the conventional cell.", "The remaining notes are on the crystal's structure and ground state.", "r²SCAN can choose the wrong magnetic order, or give one to a crystal that really has none."], "caution": "Some of these results are doubtful; see the notes after them.", "values": {"electron_mass_mₑ": 7.6, "electron_masses_by_direction_mₑ": {"in the ab plane": 5.9, "along c": 18}, "electron_density_of_states_mass_mₑ": 7.8, "effective_density_of_conduction_states_at_300_K_per_cm3": 5.5e+20, "conduction_bottom_at": "zone-boundary point k = (0.5, 0, 0.5)", "distance_to_the_next_conduction_band_of_its_spin_eV": 0.0, "distance_to_the_conduction_bottom_of_the_other_spin_eV": "over 5", "hole_mass_mₑ": 7.0, "hole_masses_by_direction_mₑ": {"in the ab plane": 8.1, "along c": 5.5}, "hole_density_of_states_mass_mₑ": 4.0, "effective_density_of_valence_states_at_300_K_per_cm3": 2e+20, "valence_top_at": "zone-boundary point k = (0, 0, 1.5)", "distance_to_the_next_valence_band_of_its_spin_eV": 0.0, "distance_to_the_valence_top_of_the_other_spin_eV": 0.07}, "structure": {"cell": {"a": 8.036, "c": 22.138}, "sites": [["Cu", "6c", 0, 0, 0.1449], ["Cu", "6c", 0, 0, 0.3448], ["S", "18f", 0, 0.2918, 0.2504], ["O", "18f", 0.0115, 0.2149, 0.1912], ["O", "18f", 0.0499, 0.8361, 0.0884], ["O", "18f", 0.0933, 0.8628, 0.3985], ["O", "18f", 0.0959, 0.8632, 0.7038]], "relaxed_in": "r²SCAN", "starting_structure": "a calculated one from the Materials Project"}, "ground_state": {"method": "r²SCAN", "program": "dft", "energy_above_hull_meV_per_atom": 38, "magnetic_order": "ferromagnetic"}, "notes_on_the_results": {"notes": ["Electrons, whose edge lies at the zone-boundary point k = (0.5, 0, 0.5): 5.87 mₑ in the ab plane and 18.4 along c, with a harmonic mean of 7.59. Their density-of-states mass, that of one band with both spins which would hold as many carriers as all their valleys do, is 7.82 mₑ. At the edge's own wavevector, the next band of its spin lies 0.15 eV higher. Among the states within 0.1 eV of the edge, that vertical distance falls to zero. The other spin's edge lies about 6.11 eV higher.", "HSE06 puts the conduction bottom at zone-boundary point k = (0, 0.5, 1), so the electrons' masses may differ from these.", "The gap of these bands, 0.69 eV, is well under HSE06's, 1.62, but HSE06 can overstate the gaps of such compounds, so either may be the nearer.", "The remaining notes are on the crystal's structure and ground state.", "Learned potentials relaxed some other structures of this formula and put them higher, and DFT didn't calculate them, so one may still be lower.", "Without a U, the gap in r²SCAN of a compound with moments on an open d shell can be several times too narrow."]}, "run_times": {"this_property": ["r²SCAN single point with band energies, 8 runs (34 atoms, 128 k-points, spin-polarised): from 23 s (bands at 1 k-point) to 98 s (bands at 189 k-points) on 16 vCPUs (AMD EPYC), summing to 8.2 min.", "BoltzTraP2, band interpolation and Boltzmann transport (34 atoms, 25 bands, 236 irreducible k-points): 10 s on 4 vCPUs (Intel Xeon).", "Together these used 2.2 vCPU-hours."]}}